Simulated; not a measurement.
{"property": "hyperfine couplings of a paramagnetic defect, as ESR and ENDOR would see them", "host": "α-quartz SiO₂", "formula": "SiO2", "defect": "B on a site of Si next to C on a site of O", "symbol": "B_Si–C_O", "charge": -1, "spin_S": "1", "method": "Every coupling is calculated by DFT, and not measured, in the plane-wave PAW program VASP 6.6.1 (a patched build), with the tensors as in Szász, Hornos, Marsman and Gali (Phys. Rev. B 88, 075202). Each is under its method's name: the screened hybrid HSE06; DD-PBE0, an unscreened hybrid with a share of 1/ε∞ = 0.417 of exact exchange (with ε∞ from r²SCAN in our DFT code); the meta-GGA r²SCAN; or the GGA PBEsol. With less exact exchange a trapped carrier tends to spread further. The cell has 144 sites, on r²SCAN's lattice from our DFT code, with the Γ point alone, a cutoff of 400 eV and the PAW files B, C, O and Si_GW. The starting structure and the spin came from an earlier search over sites, shapes and spins, in r²SCAN and HSE06 in our DFT code. HSE06 relaxed it at that spin, aiming at forces under 0.05 eV/Å. Each method was then made self-consistent at that one structure and spin, from HSE06's orbitals. The contact term includes VASP's perturbative term for the core's polarisation at B, C and O, which VASP finds with a GGA's potential in every method. It leaves out the frozen core's polarisation at Si. The calculation is scalar-relativistic, with no spin–orbit coupling, and so has no g shift and no orbital term. It has no vibrations either. Nuclear spins, moments and abundances are from EasySpin's table, after Stone (IAEA INDC(NDS)-0658 and 0650).", "lab_check": "For nuclei other than transition-metal guests' own, the method passed its check against 73 measured couplings of 45 centres: HSE06's median error in a coupling's size was 7%, with 65 within 30%. DD-PBE0's was 7%, r²SCAN's 10% and PBEsol's 19%. HSE06's median error in 16 measured quadrupole couplings' sizes was 8%, and 58 of 71 centres had the point group of their source's model. Signs weren't checked, and many of the measured values were read from abstracts or from others' tables. Another 8 measured centres have no finished calculation.", "known_error": "In tests in HSE06 on a few centres, the largest coupling of the atom with the most spin changed by up to 7% in a cell twice as large (5 centres, in SiC, AlN, Si₃N₄ and HfO₂), by up to 3% with a higher cutoff and finer grids (9 centres), and by under 1% when relaxed further (10). In the first two of those tests, weaker couplings changed by up to 11% and 6%. All of those were at the Γ point. For five more centres in smaller cells of InGaZnO₄, In₂O₃ and ZnO, three of them at a mean-value point, the higher cutoff and finer grids changed none by over 4%. In narrower gaps the spin reaches further, and the errors are larger: for Se⁺ in Si, in PBEsol, 512 sites on a mesh changed the nearest Si's coupling by about 20%, and a weaker one by over a factor of two. Each PAW file was tested on a few small radicals or free ions, against all-electron X2C in PySCF in the same functional, with the coupling's operator by our own code. Each isotope below has VASP's error in a for the worst test with s-like spin, and for the worst with pure p or d spin, whose a comes from polarisation alone, where there was such a test. Those errors are percentages of the all-electron HSE06 value, and a positive one lies on the side away from zero. With p or d spin, much of r²SCAN's and PBEsol's difference from HSE06 in a is this error in the core's treatment, so b and the atoms' spins compare the functionals more fairly. The field gradients weren't tested in that way. Quadrupole couplings of B, Zn, Ga, Ge and In may be somewhat off. Searching 61 defects again, with three times the random moves, found a lower state at 7 of their 183 stable charges (4%).", "definitions": "Couplings are for H = S·A·I, with the state's whole spin S, and include the sign of the isotope's magnetic moment. The isotropic part a is the contact term. The axial part b is half of the dipolar principal value of largest size, so an axial tensor has a + 2b along its axis and a − b across it. At g = 2, 28.0 MHz splits a line by 1 mT. Vzz is the electric field gradient's principal value of largest size, and η is |Vxx − Vyy|/|Vzz|. In the methods other than HSE06, b and Vzz are from the principal values whose axes lie nearest to HSE06's. An atom's spin is the net spin, in electrons, of all the space that is nearer to it than to any other atom, so a vacancy's is shared among its neighbours. The parts by angular momentum are those within its PAW sphere, which misses much of a diffuse orbital and can take in some of a neighbour's. Places are in Å from the defect's middle. They and the axes are in the Cartesian frame of the primitive cell below. A small v is a vacancy.", "structure_in_HSE06": {"in_words": "One B lies on a 4-fold site of Si, with 3 O at 1.47 Å and 1 C at 1.59 Å. One C lies on a 2-fold site of O, with 1 B at 1.59 Å and 1 Si at 1.78 Å. Those two atoms are 1.59 Å apart.", "atoms_as_element_x_y_z_spin": ["B 0.51 0.23 -0.57 0.01", "C -0.51 -0.23 0.57 1.67", "O 1.86 0.42 -0.02 0.03", "O 0.50 -0.75 -1.66 0.03", "O 0.04 1.52 -1.10 0.05", "Si -2.09 -0.04 1.34 0.09"]}, "spin_on_all_atoms_by_element": {"HSE06": {"B": 0.01, "C": 1.67, "O": 0.23, "Si": 0.1}, "DD-PBE0": {"B": 0.0, "C": 1.69, "O": 0.21, "Si": 0.09}, "r²SCAN": {"B": 0.0, "C": 1.67, "O": 0.25, "Si": 0.09}, "PBEsol": {"B": 0.01, "C": 1.6, "O": 0.28, "Si": 0.11}}, "isotopes": {"¹³C": {"I": "1/2", "γ/2π_MHz/T": 10.708, "natural_abundance_percent": 1.07, "tests_on_radicals": {"with s-like spin": {"all_electron_a_in_HSE06_MHz": 288, "VASP's_error_percent": {"HSE06": 1, "r²SCAN": 9, "PBEsol": 5}}, "with pure p spin": {"all_electron_a_in_HSE06_MHz": 83.2, "VASP's_error_percent": {"HSE06": 5, "r²SCAN": 40, "PBEsol": 19}}, "VASP's_error_in_b_in_HSE06_percent": 3}}, "¹¹B": {"I": "3/2", "γ/2π_MHz/T": 13.663, "Q_barn": 0.04059, "natural_abundance_percent": 80.1, "tests_on_radicals": {"with s-like spin": {"all_electron_a_in_HSE06_MHz": 375, "VASP's_error_percent": {"HSE06": 1, "r²SCAN": 2, "PBEsol": 4}}, "with pure p spin": {"all_electron_a_in_HSE06_MHz": -22.0, "VASP's_error_percent": {"HSE06": 99, "r²SCAN": -81, "PBEsol": 5}}, "VASP's_error_in_b_in_HSE06_percent": 2}}, "²⁹Si": {"I": "1/2", "γ/2π_MHz/T": -8.465, "natural_abundance_percent": 4.6832, "tests_on_radicals": {"with s-like spin": {"all_electron_a_in_HSE06_MHz": -416, "VASP's_error_percent": {"HSE06": 1, "r²SCAN": -5, "PBEsol": 2}}, "with pure p spin": {"all_electron_a_in_HSE06_MHz": -145, "VASP's_error_percent": {"HSE06": 3, "r²SCAN": -15, "PBEsol": 8}}, "VASP's_error_in_b_in_HSE06_percent": -1}}, "¹⁷O": {"I": "5/2", "γ/2π_MHz/T": -5.774, "Q_barn": -0.0256, "natural_abundance_percent": 0.038, "tests_on_radicals": {"with s-like spin": {"all_electron_a_in_HSE06_MHz": -275, "VASP's_error_percent": {"HSE06": 3, "r²SCAN": 15, "PBEsol": 6}}, "with pure p spin": {"all_electron_a_in_HSE06_MHz": -58.8, "VASP's_error_percent": {"HSE06": 5, "r²SCAN": 69, "PBEsol": 19}}, "VASP's_error_in_b_in_HSE06_percent": 2}}}, "about_the_shells": "No symmetry was imposed on the runs. The approximate point group has those of the crystal's operations that keep the nearby atoms within 0.07 Å (0.2 Å in a flexible network, if its bonds match), and the main spins and their couplings within 15%, in HSE06 or on a mesh if one was run. Spins and tensors are averaged over it, since the supercell and its k-point often have less symmetry than the defect. Where they split like nuclei by more than that, the group found is too low. A shell is the nuclei of one element that lie about as far from the defect's middle and whose principal values match within about 5% of the largest, by symmetry or by chance. Its values are their mean, and its place, neighbours and axis are those of one of them. Only the defect's own atoms, those with the most spin and the most strongly coupled are given, and none that lies nearly as close to the defect's image in the next cell. The values are for one frozen structure, whose spin can be gathered on fewer atoms than ESR finds. A real centre that hops or tunnels between like distortions shows their average, and one on another of the host's sites may differ.", "approximate_point_group": "C1", "shells": [{"nucleus": "¹³C", "count": 1, "role": "the defect's own and the one with the most spin in HSE06", "place_Å": "-0.51 -0.23 0.57", "neighbours": "1 B at 1.59 Å and 1 Si at 1.78 Å", "spin_on_each_atom": {"HSE06": 1.667, "DD-PBE0": 1.694, "r²SCAN": 1.667, "PBEsol": 1.602}, "spin_in_its_sphere_in_HSE06": {"s": 0.052, "p": 0.795}, "isotropic_a_MHz": {"HSE06": 82.8, "DD-PBE0": 91.9, "r²SCAN": 143, "PBEsol": 72.1}, "core's_part_of_a_in_HSE06_MHz": -82.0, "axial_b_MHz": {"HSE06": -36.8, "DD-PBE0": -36.9, "r²SCAN": -37.2, "PBEsol": -35.1}, "principal_values_in_HSE06_MHz": [121, 118, 9.2], "axis_of_b_in_HSE06": "0.80 0.09 -0.59"}, {"nucleus": "¹¹B", "count": 1, "role": "the defect's own", "place_Å": "0.51 0.23 -0.57", "from_the_nearest_atom_with_the_most_spin_Å": 1.59, "neighbours": "3 O at 1.47 Å and 1 C at 1.59 Å", "spin_on_each_atom": {"HSE06": 0.006, "DD-PBE0": 0.004, "r²SCAN": -0.004, "PBEsol": 0.011}, "spin_in_its_sphere_in_HSE06": {"s": -0.008, "p": -0.02}, "isotropic_a_MHz": {"HSE06": -19.1, "DD-PBE0": -21.3, "r²SCAN": -24.0, "PBEsol": -15.7}, "core's_part_of_a_in_HSE06_MHz": 1.55, "axial_b_MHz": {"HSE06": 2.14, "DD-PBE0": 2.1, "r²SCAN": 1.92, "PBEsol": 2.17}, "principal_values_in_HSE06_MHz": [-21.6, -20.9, -14.8], "axis_of_b_in_HSE06": "0.77 0.14 -0.62", "quadrupole_coupling_eQVzz/h_MHz": {"HSE06": -1.06, "DD-PBE0": -1.06, "r²SCAN": -1.13, "PBEsol": -1.06}, "η_in_HSE06": 0.15}, {"nucleus": "²⁹Si", "count": 1, "place_Å": "-2.09 -0.04 1.34", "from_the_nearest_atom_with_the_most_spin_Å": 1.78, "neighbours": "3 O at 1.63 to 1.64 Å and 1 C at 1.78 Å", "spin_on_each_atom": {"HSE06": 0.087, "DD-PBE0": 0.084, "r²SCAN": 0.079, "PBEsol": 0.094}, "spin_in_its_sphere_in_HSE06": {"s": -0.006, "p": 0.008, "d": 0.03}, "isotropic_a_MHz": {"HSE06": 28.1, "DD-PBE0": 32.7, "r²SCAN": 32.4, "PBEsol": 22.9}, "axial_b_MHz": {"HSE06": 2.75, "DD-PBE0": 2.84, "r²SCAN": 2.89, "PBEsol": 2.58}, "principal_values_in_HSE06_MHz": [33.6, 27.1, 23.6], "axis_of_b_in_HSE06": "0.85 -0.52 0.09"}, {"nucleus": "¹⁷O", "count": 1, "place_Å": "0.04 1.52 -1.10", "from_the_nearest_atom_with_the_most_spin_Å": 2.48, "neighbours": "1 B at 1.47 Å and 1 Si at 1.58 Å", "spin_on_each_atom": {"HSE06": 0.048, "DD-PBE0": 0.043, "r²SCAN": 0.053, "PBEsol": 0.059}, "spin_in_its_sphere_in_HSE06": {"s": 0.004, "p": 0.036}, "isotropic_a_MHz": {"HSE06": -14.2, "DD-PBE0": -14.9, "r²SCAN": -15.3, "PBEsol": -13.0}, "core's_part_of_a_in_HSE06_MHz": 2.94, "axial_b_MHz": {"HSE06": -3.6, "DD-PBE0": -3.32, "r²SCAN": -4.01, "PBEsol": -4.24}, "principal_values_in_HSE06_MHz": [-21.4, -10.9, -10.2], "axis_of_b_in_HSE06": "-0.51 -0.52 0.68", "quadrupole_coupling_eQVzz/h_MHz": {"HSE06": -6.02, "DD-PBE0": -6.13, "r²SCAN": -5.71, "PBEsol": -5.66}, "η_in_HSE06": 0.23}, {"nucleus": "¹⁷O", "count": 1, "place_Å": "-3.17 0.49 0.25", "from_the_nearest_atom_with_the_most_spin_Å": 2.78, "neighbours": "2 Si at 1.60 to 1.63 Å", "spin_on_each_atom": {"HSE06": 0.031, "DD-PBE0": 0.029, "r²SCAN": 0.034, "PBEsol": 0.036}, "spin_in_its_sphere_in_HSE06": {"s": 0.003, "p": 0.019}, "isotropic_a_MHz": {"HSE06": -13.8, "DD-PBE0": -13.7, "r²SCAN": -15.1, "PBEsol": -13.9}, "core's_part_of_a_in_HSE06_MHz": 1.44, "axial_b_MHz": {"HSE06": -1.86, "DD-PBE0": -1.78, "r²SCAN": -2.07, "PBEsol": -2.01}, "principal_values_in_HSE06_MHz": [-17.5, -12.4, -11.5], "axis_of_b_in_HSE06": "0.93 -0.30 -0.22", "quadrupole_coupling_eQVzz/h_MHz": {"HSE06": -5.29, "DD-PBE0": -5.4, "r²SCAN": -5.03, "PBEsol": -4.99}, "η_in_HSE06": 0.16}, {"nucleus": "¹⁷O", "count": 1, "place_Å": "0.50 -0.75 -1.66", "from_the_nearest_atom_with_the_most_spin_Å": 2.5, "neighbours": "1 B at 1.47 Å and 1 Si at 1.57 Å", "spin_on_each_atom": {"HSE06": 0.028, "DD-PBE0": 0.026, "r²SCAN": 0.031, "PBEsol": 0.035}, "spin_in_its_sphere_in_HSE06": {"s": 0.002, "p": 0.02}, "isotropic_a_MHz": {"HSE06": -10.0, "DD-PBE0": -10.2, "r²SCAN": -10.3, "PBEsol": -9.58}, "core's_part_of_a_in_HSE06_MHz": 1.57, "axial_b_MHz": {"HSE06": -2.07, "DD-PBE0": -1.91, "r²SCAN": -2.32, "PBEsol": -2.44}, "principal_values_in_HSE06_MHz": [-14.2, -8.17, -7.72], "axis_of_b_in_HSE06": "-0.57 -0.10 0.82", "quadrupole_coupling_eQVzz/h_MHz": {"HSE06": -5.98, "DD-PBE0": -6.06, "r²SCAN": -5.68, "PBEsol": -5.66}, "η_in_HSE06": 0.22}, {"nucleus": "¹⁷O", "count": 1, "place_Å": "-2.08 1.06 2.56", "from_the_nearest_atom_with_the_most_spin_Å": 2.84, "neighbours": "2 Si at 1.60 to 1.64 Å", "spin_on_each_atom": {"HSE06": 0.03, "DD-PBE0": 0.027, "r²SCAN": 0.032, "PBEsol": 0.035}, "spin_in_its_sphere_in_HSE06": {"s": 0.001, "p": 0.021}, "isotropic_a_MHz": {"HSE06": -3.69, "DD-PBE0": -3.94, "r²SCAN": -4.17, "PBEsol": -3.24}, "core's_part_of_a_in_HSE06_MHz": 1.83, "axial_b_MHz": {"HSE06": -2.07, "DD-PBE0": -1.97, "r²SCAN": -2.29, "PBEsol": -2.25}, "principal_values_in_HSE06_MHz": [-7.83, -2.11, -1.13], "axis_of_b_in_HSE06": "0.74 -0.25 -0.62", "quadrupole_coupling_eQVzz/h_MHz": {"HSE06": -5.13, "DD-PBE0": -5.23, "r²SCAN": -4.86, "PBEsol": -4.85}, "η_in_HSE06": 0.24}, {"nucleus": "¹⁷O", "count": 1, "place_Å": "1.86 0.42 -0.02", "from_the_nearest_atom_with_the_most_spin_Å": 2.53, "neighbours": "1 B at 1.47 Å and 1 Si at 1.58 Å", "spin_on_each_atom": {"HSE06": 0.026, "DD-PBE0": 0.023, "r²SCAN": 0.028, "PBEsol": 0.032}, "spin_in_its_sphere_in_HSE06": {"s": 0.001, "p": 0.02}, "isotropic_a_MHz": {"HSE06": -2.68, "DD-PBE0": -3.21, "r²SCAN": -2.36, "PBEsol": -1.85}, "core's_part_of_a_in_HSE06_MHz": 1.75, "axial_b_MHz": {"HSE06": -2.04, "DD-PBE0": -1.89, "r²SCAN": -2.27, "PBEsol": -2.37}, "principal_values_in_HSE06_MHz": [-6.76, -1.01, -0.26], "axis_of_b_in_HSE06": "0.84 0.13 -0.53", "quadrupole_coupling_eQVzz/h_MHz": {"HSE06": -5.89, "DD-PBE0": -5.98, "r²SCAN": -5.6, "PBEsol": -5.57}, "η_in_HSE06": 0.26}], "zero_field_splitting": {"about": "It's for H = D(Sz² − S(S+1)/3) + E(Sx² − Sy²), and has only the electrons' magnetic dipole interaction, in one spin-polarised determinant. That leaves out spin–orbit coupling, which matters beside heavier atoms, or where two spins share one atom or a diatomic. It isn't corrected for spin contamination, which can change it by tens of per cent. A D or an E under about 150 MHz can be wholly the supercell's, and where E is near D/3, D's sign means little. Unless symmetry makes it zero, a small E beside a large D is rough, and is given only as a bound. It missed its check against 8 measured centres in diamond, SiC and h-BN: HSE06's median error in D's size was 42%, with 6 too large, and PBEsol's was 23%.", "D_MHz": {"HSE06": 23365, "DD-PBE0": 24129, "r²SCAN": 24564, "PBEsol": 20998}, "size_of_E_MHz": {"HSE06": "under 330", "DD-PBE0": "under 350", "r²SCAN": "under 360", "PBEsol": "under 270"}, "axis_in_HSE06": "0.79 0.10 -0.60"}, "agreement_between_methods": {"about": "Each is against HSE06. The overlap is 1 − Σ|s − s′|/Σ(|s| + |s′|) over all atoms, and is 1 where their spins are the same. The counts and the mean are over the shells above that have a principal value of 5 MHz or more in HSE06, and the mean is of the changes' sizes, in the principal value whose axis lies nearest to that of HSE06's largest.", "DD-PBE0": {"overlap_of_the_atoms'_spins": 0.99, "shells_with_the_same_sign_of_a": "8 of 8", "same_strongest_shell": true, "mean_change_in_the_largest_principal_value_percent": 5}, "r²SCAN": {"overlap_of_the_atoms'_spins": 0.99, "shells_with_the_same_sign_of_a": "8 of 8", "same_strongest_shell": true, "mean_change_in_the_largest_principal_value_percent": 15}, "PBEsol": {"overlap_of_the_atoms'_spins": 0.97, "shells_with_the_same_sign_of_a": "8 of 8", "same_strongest_shell": true, "mean_change_in_the_largest_principal_value_percent": 6}}, "host_crystal": {"space_group": "P3_221", "primitive_cell_Å": ["4.9192 0.0000 0.0000", "-2.4596 4.2602 0.0000", "0.0000 0.0000 5.4160"], "supercell_matrix": [[-2, 1, 0], [-2, -3, 0], [2, 1, 2]], "nearest_image_Å": 13}, "run_times": ["a rough start in PBEsol or PBEsol+U, an HSE06 relaxation, and the couplings in HSE06 and then in the three other methods, in VASP (144 atoms): 3,998 s on 16 vCPUs (AMD EPYC)."]}